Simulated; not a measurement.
{"material": "amorphous SiO₂/largely crystalline HfO₂ with an oxide layer of 50% Eu and 50% La", "family": "dipole layers between amorphous silica and largely crystalline hafnia", "design": {"dopant": "La", "codopant": "Eu", "share": 50}, "added_cations_1e14_per_cm2": {"Eu": 3.63, "La": 3.63}, "method": "Learned potentials made this structure. NEP89 quenched the two films, and PET-MAD relaxed them, and then, with every mass set to 25 u, melted the middle of the stack at 5000 K, held it at 3200 K for 4.5 ps, cooled it to 1400 K in 9 ps and then to 100 K, and relaxed it. r²SCAN in VASP at 420 eV (PAW, Γ point, dipole correction) then relaxed it for up to 12 steps, towards 0.12 eV/Å. Atoms tagged 0 stayed where the potentials put them, and those tagged 2 moved as one body. A threshold shift is the vacuum step of a blank, which is the same stack with a layer of HfO₂, less this stack's. The learned potential is poor for open 4f shells, so it melted Y in place of Eu, and only the DFT relaxation tells the two apart. There Eu is trivalent, with its 4f electrons held in the core, so their levels are left out of the gap. Our DFT code has no PAW file of Eu, Gd or Yb with 4f in the core, so VASP calculated these cells. The undoped ones are our DFT code's.", "check_against_measurements": "This method missed its check: for six elements, differences between mean shifts were 0.32 V off, where 0.25 was allowed and predicting no change gives 0.44. That supports a large change's direction, and not its size. The other quantities are unchecked. No measured shift was compared for Eu.", "limits": "There is no silicon channel, gate metal or fixed charge, and the layer was put at the interface by hand. The potentials have no explicit long-range electrostatics. PET-MAD's energies favour large dipoles more than r²SCAN's do, so it probably exaggerates differences between layers. The slab's free faces can set its gap. The melt's height is fixed by an assumed volume for each oxide, which the added thickness mostly repeats.", "note": "This is one small glass. Its step scatters from glass to glass by 0.6 to 1.2 V, depending on the layer, so only the mean of many is a prediction. A state's shares are of its weight inside VASP's PAW spheres, and another division would give other shares.", "zero_of_the_shifts": "The blank only adds HfO₂ to HfO₂, which should shift nothing, yet its vacuum step lies 0.26 ± 0.05 V from that of the stack with no layer, for an unknown cause. So the zero of these shifts is unsure by about that much, and those from the blank were mostly more negative than the measured ones.", "threshold_shift_of_all_cells_V": {"mean": -0.536, "standard_error": 0.068, "cells": 127, "mean_from_the_stack_with_no_layer": -0.275}, "r2SCAN": {"vacuum_step_hafnia_less_silica_eV": -0.979, "slab_gap_eV": 4.398, "highest_filled_state_shares": {"O": 0.93, "Si": 0.0, "Hf": 0.02, "La": 0.04, "Eu": 0.01}, "lowest_empty_state_shares": {"O": 0.18, "Si": 0.0, "Hf": 0.78, "La": 0.03, "Eu": 0.01}, "threshold_shift_V": -0.798, "largest_force_left_eV_per_angstrom": 0.159, "dopants": {"Eu": {"effective_coordination_number": 5.01, "oxygen_bond_angstrom": 2.293, "share_of_its_oxygens_on_Si": 0.76, "share_of_its_oxygens_on_Hf": 0.35}, "La": {"effective_coordination_number": 5.46, "oxygen_bond_angstrom": 2.412, "share_of_its_oxygens_on_Si": 0.16, "share_of_its_oxygens_on_Hf": 0.84}}, "Si_O_Si_bridges": 41, "oxygens_on_one_Si": 14, "O_O_bonds": 0}, "structure_from_the_learned_potentials": {"cell_angstrom": [10.5, 10.5, 30.0], "elements": "O O Si O Si Si Si O O O O Si O O O O O O O Si O Si O Si O Si Si O O Si O Si O O O O O Si O O Si O Si Si O O Si O O O O Si Si O O O Si O Si O O O O O O O O Si O Si Si O O O O O Hf O O Hf Hf Hf O O Hf O O O O O Hf O O Hf Hf Hf Hf O O O O O Hf O Hf O O O Hf O O O O O O O Hf Hf Hf Hf Hf O Hf Hf O O O O O O Hf O O Hf O O O Hf O O Hf O O O La Eu La Eu O O Eu O O O O Eu O O La La O O O O", "tags": "10101110010010010110101010010010010000111011101000000100111001110110001011212111111121122221121212111121122121122222111111212111111121111221111111111111111111111111", "positions_angstrom": [[3.492, 1.138, 10.093], [4.858, 1.587, 7.838], [4.952, 6.821, 9.722], [4.294, 5.002, 6.916], [0.112, 4.893, 11.592], [4.175, 1.345, 13.378], [3.776, 4.303, 13.536], [9.667, 4.363, 6.32], [8.791, 8.791, 8.464], [3.523, 0.128, 12.507], [9.619, 6.216, 7.984], [8.195, 3.984, 6.941], [6.91, 3.43, 10.87], [8.882, 0.385, 5.369], [7.023, 5.058, 6.585], [1.409, 5.484, 10.823], [2.601, 3.229, 6.104], [4.62, 2.58, 16.813], [9.303, 2.362, 10.591], [2.325, 1.642, 6.205], [2.62, 7.857, 11.639], [7.65, 1.052, 6.215], [1.409, 8.806, 14.035], [9.894, 7.629, 8.72], [6.752, 9.55, 12.625], [5.708, 5.776, 7.173], [1.197, 8.036, 6.444], [9.516, 8.577, 12.955], [0.794, 8.129, 8.041], [0.125, 5.529, 6.89], [5.631, 8.003, 10.599], [8.999, 10.402, 8.469], [2.305, 1.253, 7.808], [2.833, 5.461, 12.914], [0.942, 1.291, 5.462], [7.701, 0.554, 7.767], [5.988, 5.991, 8.76], [3.509, 1.893, 8.715], [0.751, 0.765, 11.596], [7.665, 7.148, 11.876], [6.417, 3.289, 12.457], [0.524, 9.231, 5.592], [6.319, 8.091, 12.098], [10.42, 8.381, 14.369], [0.281, 3.726, 12.685], [8.339, 3.732, 8.538], [2.715, 6.241, 11.478], [3.242, 3.494, 8.724], [4.696, 9.592, 7.281], [5.389, 7.23, 6.511], [7.774, 2.646, 6.162], [4.857, 0.524, 6.58], [4.173, 8.086, 7.188], [10.021, 6.138, 12.532], [3.883, 7.493, 8.682], [3.593, 0.827, 5.596], [8.372, 3.587, 10.147], [3.944, 7.969, 15.74], [9.253, 7.412, 11.838], [1.544, 5.079, 7.55], [6.196, 0.616, 5.681], [9.33, 4.816, 10.594], [5.648, 1.853, 12.871], [9.943, 7.599, 10.37], [0.556, 6.672, 5.823], [9.218, 10.499, 10.08], [4.037, 5.848, 10.617], [10.387, 0.167, 5.949], [2.803, 8.039, 6.328], [2.924, 4.26, 7.319], [9.657, 0.97, 11.306], [10.269, 0.291, 7.559], [5.346, 2.904, 21.391], [8.727, 0.999, 21.905], [6.347, 4.673, 22.807], [9.781, 9.697, 15.212], [2.072, 6.419, 23.784], [5.258, 6.376, 21.158], [0.85, 1.362, 20.467], [3.437, 8.21, 17.685], [0.175, 9.925, 17.179], [3.349, 1.05, 16.756], [2.041, 10.458, 18.066], [8.79, 8.2, 21.799], [9.757, 1.17, 23.562], [7.106, 8.694, 15.349], [0.088, 9.528, 19.643], [6.345, 1.172, 22.815], [8.543, 2.92, 23.909], [3.402, 8.171, 23.746], [7.235, 6.425, 22.189], [9.894, 2.848, 15.236], [0.489, 3.752, 19.339], [2.072, 9.916, 23.788], [4.201, 8.151, 21.834], [7.236, 2.922, 22.19], [2.247, 2.956, 19.931], [8.541, 6.415, 23.904], [7.108, 4.575, 18.973], [1.31, 1.146, 15.924], [9.048, 8.713, 17.739], [7.387, 6.872, 20.098], [9.759, 4.671, 23.549], [2.894, 6.212, 17.756], [7.871, 10.18, 14.232], [3.398, 1.169, 23.735], [0.32, 2.913, 22.846], [3.255, 8.472, 19.823], [7.235, 9.923, 22.192], [8.716, 4.772, 21.73], [2.944, 6.419, 21.979], [8.541, 9.917, 23.915], [0.32, 6.418, 22.848], [0.319, 9.916, 22.857], [6.345, 8.172, 22.816], [1.032, 4.666, 24.622], [4.278, 4.671, 21.901], [4.403, 1.153, 21.923], [3.428, 4.356, 17.019], [9.062, 4.526, 19.593], [5.672, 5.918, 19.108], [5.312, 5.088, 17.275], [9.757, 8.171, 23.558], [8.987, 8.133, 19.714], [3.4, 4.672, 23.734], [1.4, 8.348, 17.024], [3.412, 1.218, 20.091], [2.839, 9.888, 21.948], [7.573, 5.142, 15.606], [3.989, 4.709, 15.071], [0.334, 2.847, 17.057], [5.304, 9.91, 21.355], [1.032, 1.171, 24.631], [9.424, 0.977, 19.975], [4.487, 10.078, 17.45], [10.111, 6.955, 15.064], [9.931, 6.394, 19.353], [2.071, 2.918, 23.782], [1.031, 8.165, 24.629], [7.882, 9.992, 20.006], [2.027, 10.154, 20.048], [3.778, 4.442, 19.777], [9.287, 4.099, 17.548], [2.826, 3.043, 21.914], [0.471, 6.299, 17.229], [0.591, 1.764, 13.818], [5.876, 6.641, 15.409], [2.362, 10.04, 10.82], [7.688, 3.604, 13.34], [3.187, 2.719, 13.424], [9.237, 4.745, 14.313], [7.293, 0.866, 15.677], [4.028, 0.603, 14.827], [1.434, 4.394, 16.284], [8.295, 2.662, 20.214], [3.498, 8.746, 13.82], [5.278, 7.473, 13.172], [9.757, 1.17, 17.933], [6.997, 3.351, 16.806], [6.771, 9.745, 17.39], [5.522, 7.616, 18.032], [5.196, 4.343, 12.75], [2.36, 2.658, 17.883], [9.083, 0.882, 12.833]]}, "structure_after_r2SCAN": {"cell_angstrom": [10.5, 10.5, 30.0], "elements": "O O Si O Si Si Si O O O O Si O O O O O O O Si O Si O Si O Si Si O O Si O Si O O O O O Si O O Si O Si Si O O Si O O O O Si Si O O O Si O Si O O O O O O O O Si O Si Si O O O O O Hf O O Hf Hf Hf O O Hf O O O O O Hf O O Hf Hf Hf Hf O O O O O Hf O Hf O O O Hf O O O O O O O Hf Hf Hf Hf Hf O Hf Hf O O O O O O Hf O O Hf O O O Hf O O Hf O O O La Eu La Eu O O Eu O O O O Eu O O La La O O O O", "tags": "10101110010010010110101010010010010000111011101000000100111001110110001011212111111121122221121212111121122121122222111111212111111121111221111111111111111111111111", "positions_angstrom": [[3.584, 1.138, 10.081], [4.858, 1.587, 7.838], [5.018, 6.874, 9.719], [4.294, 5.002, 6.916], [0.325, 4.889, 11.543], [4.519, 1.451, 13.368], [4.128, 4.397, 13.624], [9.667, 4.363, 6.32], [8.791, 8.791, 8.464], [3.745, 0.316, 12.499], [9.619, 6.216, 7.984], [8.195, 3.984, 6.941], [7.198, 3.541, 10.959], [8.882, 0.385, 5.369], [7.023, 5.058, 6.585], [1.635, 5.538, 10.858], [2.601, 3.229, 6.104], [5.132, 2.724, 16.767], [9.524, 2.393, 10.475], [2.325, 1.642, 6.205], [2.837, 7.835, 11.751], [7.65, 1.052, 6.215], [1.634, 9.404, 13.7], [9.894, 7.629, 8.72], [6.893, 9.615, 12.596], [5.708, 5.776, 7.173], [1.197, 8.036, 6.444], [9.73, 8.641, 12.878], [0.794, 8.129, 8.041], [0.125, 5.529, 6.89], [5.743, 8.076, 10.546], [8.999, 10.402, 8.469], [2.305, 1.253, 7.808], [3.077, 5.455, 12.998], [0.942, 1.291, 5.462], [7.701, 0.554, 7.767], [5.988, 5.991, 8.76], [3.509, 1.893, 8.715], [0.871, 0.747, 11.441], [7.839, 7.225, 11.797], [6.754, 3.389, 12.536], [0.524, 9.231, 5.592], [6.495, 8.153, 12.026], [10.774, 8.672, 14.193], [0.531, 3.696, 12.592], [8.339, 3.732, 8.538], [2.931, 6.231, 11.57], [3.242, 3.494, 8.724], [4.696, 9.592, 7.281], [5.389, 7.23, 6.511], [7.774, 2.646, 6.162], [4.857, 0.524, 6.58], [4.173, 8.086, 7.188], [10.167, 6.128, 12.48], [3.883, 7.493, 8.682], [3.593, 0.827, 5.596], [8.583, 3.633, 10.12], [4.441, 8.151, 15.703], [9.429, 7.431, 11.817], [1.544, 5.079, 7.55], [6.196, 0.616, 5.681], [9.602, 4.839, 10.474], [5.992, 1.933, 12.859], [10.088, 7.631, 10.345], [0.556, 6.672, 5.823], [9.184, 10.525, 10.076], [4.228, 5.864, 10.675], [10.387, 0.167, 5.949], [2.803, 8.039, 6.328], [2.924, 4.26, 7.319], [9.787, 1.004, 11.221], [10.269, 0.291, 7.559], [5.972, 3.024, 21.231], [9.331, 1.132, 21.776], [6.974, 4.792, 22.65], [10.132, 9.944, 15.089], [2.7, 6.538, 23.627], [5.872, 6.472, 21.007], [1.458, 1.428, 20.416], [3.943, 8.407, 17.615], [0.764, 10.068, 17.044], [3.922, 1.158, 16.723], [2.672, 10.447, 18.003], [9.418, 8.3, 21.659], [10.385, 1.289, 23.404], [7.569, 8.762, 15.268], [0.702, 9.631, 19.576], [6.973, 1.291, 22.657], [9.171, 3.039, 23.751], [4.029, 8.29, 23.588], [7.862, 6.544, 22.032], [10.394, 2.794, 15.213], [0.999, 3.744, 19.267], [2.7, 10.035, 23.63], [4.836, 8.271, 21.698], [7.863, 3.04, 22.032], [2.791, 3.009, 19.845], [9.169, 6.533, 23.747], [7.701, 4.734, 18.889], [1.83, 1.147, 15.929], [9.69, 8.798, 17.623], [7.985, 7.074, 19.949], [10.386, 4.79, 23.392], [3.389, 6.406, 17.666], [8.101, 10.299, 14.138], [4.025, 1.287, 23.578], [0.948, 3.031, 22.688], [3.874, 8.578, 19.751], [7.863, 10.041, 22.035], [9.335, 4.907, 21.574], [3.578, 6.532, 21.839], [9.168, 10.035, 23.757], [0.947, 6.537, 22.691], [0.947, 10.035, 22.7], [6.972, 8.291, 22.658], [1.66, 4.784, 24.464], [4.879, 4.774, 21.735], [5.038, 1.272, 21.778], [3.925, 4.501, 17.089], [9.663, 4.634, 19.441], [6.318, 6.126, 18.991], [5.817, 5.212, 17.262], [10.385, 8.29, 23.4], [9.647, 8.249, 19.586], [4.027, 4.791, 23.576], [1.972, 8.523, 16.757], [4.004, 1.314, 19.971], [3.503, 10.007, 21.828], [8.025, 5.293, 15.606], [4.41, 4.867, 15.13], [0.87, 2.946, 16.986], [5.94, 10.029, 21.21], [1.659, 1.29, 24.474], [10.038, 1.094, 19.871], [5.088, 10.23, 17.412], [10.75, 7.218, 14.888], [10.52, 6.492, 19.216], [2.698, 3.036, 23.625], [1.658, 8.284, 24.472], [8.521, 10.107, 19.896], [2.625, 10.249, 19.988], [4.246, 4.504, 19.629], [9.866, 4.259, 17.402], [3.464, 3.138, 21.784], [1.006, 6.484, 17.047], [0.952, 1.531, 13.757], [6.289, 6.735, 15.334], [2.512, 9.982, 10.852], [8.012, 3.655, 13.46], [3.565, 2.819, 13.533], [9.731, 4.742, 14.368], [7.636, 0.952, 15.633], [4.496, 0.664, 14.803], [1.952, 4.498, 16.272], [8.88, 2.773, 20.085], [3.815, 8.883, 13.808], [5.507, 7.491, 13.118], [10.336, 1.266, 17.865], [7.443, 3.462, 16.742], [7.349, 9.81, 17.346], [6.07, 7.763, 17.89], [5.537, 4.447, 12.822], [2.874, 2.71, 17.818], [9.258, 0.936, 12.76]]}, "run_times": ["melt and quench of 2 cells with the learned potential PET-MAD, 64 runs (164 atoms): 2,066 to 4,894 s each on 4 vCPUs (AMD EPYC, Intel Xeon).", "r²SCAN relaxation in VASP, 127 runs (164 atoms): 2,316 to 6,812 s each on 16 vCPUs (AMD EPYC, Intel Xeon).", "HSE06 single point in VASP, 4 runs (164 atoms): 1,960 to 2,099 s each on 16 vCPUs (AMD EPYC)."]}